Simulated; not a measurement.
{"property": "migration barrier, by several methods", "host": "MoS2", "host_structure": "bulk 2H", "defect": "interstitial Na", "charge": 1, "unpaired_electrons": 0, "definition": "The highest point of the lowest path that was found on which the guest can travel without end in at least one direction, counted from the defect's lowest form (a form is a relaxed local minimum), at a fixed charge and spin. As for diffusion in equilibrium, the path needn't pass through that form, though a guest that starts there has to get out of it first. The guest may take a host atom's site while that atom stays beside it (within 3.3 Å for the lowest form, unless the path has a lower one, and about 4.7 Å on the way, or 0.3 Å more in the larger cell). It leaves out the energy to form the defect, and any trapping at others. That path is r²SCAN's, for travel within the (0 0 1) plane. Only this charge was tried. It needn't be the stable one at a given Fermi level.", "in_every_method": "The structures are r²SCAN's, in fixed supercells on the host's measured lattice (Physical Review B 65, 092105, 2002), and the other methods' values are at those. A method shares the doubts of those that it builds on. There is no zero-point, thermal or spin–orbit term, and the two functionals have no added dispersion term. The values are for supercells with no spin polarisation, and a state with opposite moments on two parts of the defect can be lower. A charged cell has a uniform background, and no correction, which would nearly cancel in a barrier.", "check_against_measurements": "Only the two functionals were set against measurements of anything like this defect. The search can miss a lower form or path, which no later method would mend, and a measured barrier can include trapping or be along a harder direction.", "methods": [{"method": "r²SCAN", "program": "dft", "how": "Plane-wave PAW DFT, on the host's measured lattice (Physical Review B 65, 092105, 2002), with the supercell fixed and all atoms free, but for one far atom in each layer, whose two coordinates along the layer were fixed to keep the layers in register. Forms were relaxed from many starts and joined by climbing-image elastic bands, in r²SCAN at 420 eV, in 72 sites with one mean-value k-point. The search then went on from its low forms and hops in 192 sites with one mean-value k-point. In all it took 52 relaxations and 20 bands in r²SCAN. r²SCAN's barrier is from single points on the deciding structures, at 520 eV with 2×2×2 k-points. Those runs were made earlier, and aren't among the times below.", "known_error": "It missed 10 loosely measured barriers of interstitials, most in nitrides, by 0.43 eV on average (at worst 1.15 too low).", "doubts": ["Some of these results are doubtful; see the notes after them."], "barrier_eV": 1.18, "notes_on_the_results": {"doubts": ["r²SCAN's barrier changed by -0.16 eV from the smaller supercell to the larger, so it may not be converged in the cell's size. The larger has twice as many layers but is only 15% wider, so the guest is hardly more dilute along them."]}}, {"method": "HSE06", "program": "dft", "how": "r²SCAN's value, plus the change from r²SCAN to HSE06 in self-consistent single points, in 72 sites at 520 eV with one mean-value k-point.", "known_error": "With its own structures it did about as well as r²SCAN on those.", "barrier_eV": 1.07}, {"method": "RPA+ on r²SCAN's orbitals", "program": "dft", "how": "r²SCAN's value, plus the change from r²SCAN to exact exchange with random-phase correlation and a local short-range correction, evaluated once on r²SCAN's orbitals. That is for the whole cell of 72 sites at 500 eV, without the cores' correlation, at the one k-point (½, ½, 0).", "known_error": "It wasn't checked on this sort of defect, and was no nearer than r²SCAN to other guests' measured barriers. Another k-point moved its change by up to 0.24 eV in a test with a small gap, and by 0.03 or less in four others.", "barrier_eV": 1.18, "each_run_with_its_scf": ["25.2 minutes on 32 vCPUs, with 23 GiB", "27.1 minutes on 32 vCPUs, with 23 GiB"]}, {"method": "RPA+ on HSE06's orbitals", "program": "dft", "how": "HSE06's value, plus the change from HSE06 to exact exchange with random-phase correlation and a local short-range correction, evaluated once on HSE06's orbitals. That is for the whole cell of 72 sites at 500 eV, without the cores' correlation, at the one k-point (½, ½, 0).", "known_error": "It wasn't checked on this sort of defect, and was no nearer than r²SCAN to other guests' measured barriers. Other k-points moved its change by up to 0.05 eV in five hops in Si and Ge.", "doubts": ["Some of these results are doubtful; see the notes after them."], "barrier_eV": 1.16, "each_run_with_its_scf": ["31.6 minutes on 32 vCPUs, with 29 GiB", "28.5 minutes on 32 vCPUs, with 29 GiB"], "notes_on_the_results": {"doubts": ["The program warned of gap_may_close, as given below."]}}, {"method": "CCSD(T) embedded in RPA+", "program": "dft", "how": "The value in RPA+ on HSE06's orbitals, plus the change when coupled cluster with singles, doubles and perturbative triples replaces it for 64 electrons on and around 1 Na and 7 S, in the same cell and at the same k-point. It keeps about 8 to 11 virtual natural orbitals for each occupied one, with an MP2 correction for more. The rest of the crystal stays in RPA+.", "known_error": "It wasn't checked on this sort of defect, and was no nearer than r²SCAN to other guests' measured barriers. A larger region or more virtual orbitals moved it by up to 0.03 eV in five simple closed-shell hops.", "doubts": ["Some of these results are doubtful; see the notes after them."], "barrier_eV": 1.15, "each_run_with_its_scf_and_rpa": ["74.9 minutes on 32 vCPUs, with 41 GiB", "80.9 minutes on 32 vCPUs, with 42 GiB"], "notes_on_the_results": {"doubts": ["The program warned of gap_may_close, as given below."]}}], "warnings_in_those_runs": {"gap_may_close": "In an SCF for embedding: The band gap may be spurious or overestimated because this calculation uses exact exchange with too few k-points.", "correlation_precision": "With these settings, the correlated method runs partly below double precision."}, "structures": {"about": "r²SCAN's places in the smaller cell, in Å, of the atoms near the change, at the minimum and then at the saddle, where like atoms are paired by nearness. The saddle needn't lie beside the minimum, so the arrows needn't show a single hop, and an atom's periodic image may be nearer to the guest than the place that is shown. A star marks CCSD(T)'s region.", "unit_cell_ang": [[3.169, 0.0, 0.0], [-1.585, 2.744, 0.0], [0.0, 0.0, 12.324]], "supercell_ang": [[9.507, 5.489, 0.0], [0.0, -10.978, 0.0], [0.0, 0.0, -12.324]], "atoms": ["Na* 0.00 0.00 0.00 → -1.34 -1.05 -0.21", "S* -1.64 -0.94 1.65 → -1.65 -0.87 2.00", "S* 0.00 -1.89 -1.65 → 0.14 -1.92 -1.77", "S* -1.64 0.94 -1.66 → -1.57 0.95 -1.67", "S* -3.16 -1.83 -1.59 → -3.19 -1.86 -1.67", "S* 1.64 -0.94 1.65 → 1.53 -0.91 1.66", "S* 1.64 0.94 -1.66 → 1.60 0.89 -1.62", "S* 0.00 1.90 1.65 → -0.05 1.82 1.67", "Mo -1.59 -0.92 -3.17 → -1.55 -0.93 -3.22"]}, "run_times": ["r²SCAN single point, in the DFT code, 2 runs (73 atoms): 11 to 12 s each on 16 vCPUs (AMD EPYC).", "HSE06 single point, in the DFT code, 2 runs (73 atoms): 59 to 64 s each on 16 vCPUs (AMD EPYC).", "RPA+ single point on r²SCAN's orbitals, in the DFT code, 2 runs (73 atoms): 1,511 to 1,626 s each on 32 vCPUs (AMD EPYC).", "RPA+ single point on HSE06's orbitals, in the DFT code, 2 runs (73 atoms): 1,714 to 1,895 s each on 32 vCPUs (AMD EPYC).", "CCSD(T) within RPA+ single point on HSE06's orbitals, in the DFT code, 2 runs (73 atoms): 4,495 to 4,853 s each on 32 vCPUs (AMD EPYC)."]}